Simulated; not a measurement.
{"formula": "HfO2", "space_group": "Pnma", "property": "Seebeck coefficient against doping and temperature", "of": {"carriers": "electrons"}, "method": {"name": "Boltzmann equation at a constant relaxation time, on HSE06's bands with spin–orbit coupling, as our own script fitted them to its levels and r²SCAN's", "program": "The DFT code and BoltzTraP2 26.3.1", "known_error": "In our only tests with gaps over 1 eV in r²SCAN, on three oxides and TiCoSb, whose gaps reach 2.2 eV, it fell short of all 14 measured coefficients, typically by a third."}, "notes": ["BoltzTraP2 interpolated the bands from 227 k-points that symmetry leaves distinct, and misses further points near the edges by about 2 meV.", "Each mass is that of one parabolic band with as many electrons and the same conductivity or Seebeck coefficient.", "The values without an axis are for grains of all orientations side by side.", "While one sign of carrier conducts, the coefficient depends on how the relaxation time changes with energy, and not on its length. The second set of values has scattering in proportion to the density of states, which in doped crystals missed measurements by more, nearly always falling short, and sometimes had the wrong sign.", "The highest power factor is sought among the dopings of 10¹⁷ to 10²¹ per cm³ that give the coefficient the carriers' own sign, and leave the Fermi level within 0.5 eV of the gap.", "Doping only moves the Fermi level in the static crystal's bands, which is crude at 10²¹ per cm³. Phonon drag and polarons are left out, and whether the crystal can be so doped or so heated isn't calculated.", "The remaining notes are on the crystal's structure and ground state.", "The gap in r²SCAN is typically 20 to 30% too narrow, by our tests."], "structure": {"cell": {"a": 5.541, "b": 3.317, "c": 6.468}, "sites": [["Hf", "4c", 0.2479, 0.25, 0.109], ["O", "4c", 0.3602, 0.25, 0.4244], ["O", "4c", 0.4775, 0.25, 0.8404]], "relaxed_in": "r²SCAN", "starting_structure": "a calculated one from the Materials Project"}, "values": {"net_doping_per_cm3": [1e+18, 1e+19, 1e+20, 1e+21], "seebeck_coefficient_microvolt_per_K": {"300 K": [-482, -286, -112, -25], "600 K": [-568, -370, -182, -50], "900 K": [-618, -420, -227, -74]}, "seebeck_coefficient_with_scattering_by_density_of_states_microvolt_per_K": {"300 K": [-438, -245, -85, -13], "600 K": [-526, -329, -146, -27], "900 K": [-575, -378, -187, -42]}, "seebeck_coefficient_by_axis_microvolt_per_K": {"a": {"300 K": [-479, -283, -109, -22], "600 K": [-563, -365, -176, -45], "900 K": [-611, -413, -220, -66]}, "b": {"300 K": [-495, -299, -123, -30], "600 K": [-584, -386, -196, -59], "900 K": [-636, -438, -244, -87]}, "c": {"300 K": [-480, -285, -111, -25], "600 K": [-566, -369, -180, -49], "900 K": [-616, -418, -225, -72]}}, "conductivity_over_relaxation_time_1e18_per_ohm_m_s": {"300 K": [0.034, 0.34, 3.4, 31], "600 K": [0.034, 0.34, 3.4, 31], "900 K": [0.034, 0.34, 3.3, 31]}, "conductivity_over_relaxation_time_by_axis_1e18_per_ohm_m_s": {"a": {"300 K": [0.041, 0.41, 4.0, 32], "600 K": [0.039, 0.39, 3.8, 32], "900 K": [0.038, 0.38, 3.7, 31]}, "b": {"300 K": [0.015, 0.15, 1.7, 21], "600 K": [0.017, 0.17, 1.8, 21], "900 K": [0.018, 0.18, 1.9, 21]}, "c": {"300 K": [0.047, 0.47, 4.6, 41], "600 K": [0.046, 0.46, 4.6, 41], "900 K": [0.045, 0.45, 4.4, 40]}}, "fermi_level_above_the_conduction_band_bottom_eV": {"300 K": [-0.08, -0.02, 0.08, 0.4], "600 K": [-0.21, -0.09, 0.05, 0.39], "900 K": [-0.37, -0.19, 0.01, 0.38]}, "conductivity_mass_in_electron_masses": {"300 K": [0.82, 0.82, 0.82, 0.9], "600 K": [0.83, 0.83, 0.83, 0.91], "900 K": [0.84, 0.84, 0.84, 0.92]}, "seebeck_mass_in_electron_masses": {"300 K": [0.91, 0.91, 0.89, 0.83], "600 K": [0.89, 0.89, 0.88, 0.84], "900 K": [0.87, 0.87, 0.87, 0.84]}, "highest_power_factor_over_relaxation_time_1e10_W_per_m_K2_s": {"300 K": 4.4, "600 K": 12, "900 K": 20}, "doping_at_that_power_factor_per_cm3": {"300 K": 7e+19, "600 K": 2e+20, "900 K": 3e+20}, "seebeck_coefficient_at_that_power_factor_microvolt_per_K": {"300 K": -137, "600 K": -140, "900 K": -143}, "gap_of_these_bands_eV": 4.92}, "ground_state": {"method": "r²SCAN", "program": "dft", "energy_above_hull_meV_per_atom": 116, "magnetic_order": "none"}, "notes_on_the_results": {"notes": ["The bands are r²SCAN's, corrected by a fit to HSE06's own levels at 42 k-points. Near the edges the fit misses a point that is left out of it by about 3 meV, on average.", "The bands have a gap of 4.92 eV, against a gap of 3.92 eV in r²SCAN with spin–orbit coupling.", "Within 0.3 eV of their bottom, the conduction bands have minima at Γ (one valley).", "The remaining notes are on the crystal's structure and ground state.", "The crystal lies 116 meV per atom above another structure of this formula, a measured one (COD 1528988) in space group P2_1/c."]}, "run_times": {"this_property": ["r²SCAN+SOC single point with band energies, 5 runs (12 atoms, 72 k-points): from 10 s (bands at 25 k-points) to 18 s (bands at 83 k-points) on 16 vCPUs (AMD EPYC), summing to 73 s.", "r²SCAN+SOC single point with band energies (12 atoms, 72 k-points, bands at 4 k-points): 17 s on 4 vCPUs (AMD EPYC).", "Gaussian-process model of a hybrid's correction to the bands, 3 runs: 2 s each on 4 vCPUs (AMD EPYC), summing to 6 s.", "HSE06+SOC single point with band energies, 3 runs (12 atoms, 45 k-points, light settings): from 67 s (bands at 9 k-points) to 73 s (bands at 12 k-points) on 16 vCPUs (AMD EPYC), summing to 3.5 min.", "BoltzTraP2, band interpolation and Boltzmann transport (12 atoms, 9 bands, 227 irreducible k-points): 7 s on 4 vCPUs (AMD EPYC).", "BoltzTraP2, band interpolation and search for valleys (12 atoms, 9 bands, 227 irreducible k-points): 4 s on 4 vCPUs (AMD EPYC).", "Together these used 77 vCPU-minutes."]}}